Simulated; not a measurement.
{"formula": "Ca3BN3", "space_group": "P4/mmm", "property": "point defect", "of": {"defect": "Li on Ca's site", "site": ["Ca", "2h", 0.5, 0.5, 0.2771]}, "method": {"name": "r²SCAN supercell at one k-point, searched from several starting structures in PBEsol, corrected for its size, and set against HSE06's band edges", "program": "VASP 6.6.1, with our DFT code for the band edges and the permittivity, and pydefect 0.10.1 for the correction", "known_error": "Twenty-four acceptors' levels were 0.26 eV from measured ones on average, and mostly too deep, and localised holes were up to 0.8 eV too deep; formation energies were 0.5 eV off for Schottky and Frenkel pairs, nearly all in halides, and a like calculation of neutral oxygen vacancies was 0.8 eV off."}, "notes": ["Charges from +1 to −1 were calculated, in a supercell of 56 atoms whose images lie 10.0 Å apart. There, at one mean-value k-point, away from Γ, VASP relaxed twelve defect structures with PBEsol, and then, with r²SCAN, the best at each charge that the defect held. A relaxation stops, often at its first step in the second functional, once it is predicted to gain under 4 meV more in the first or 8 meV in the second, and that gain is counted. One that runs out of steps may have up to 50 meV left. The size correction (after Kumagai and Oba) uses a static permittivity of 14.7 to 16.2 by axis. Of two sites it is on the one that is lowest at a charge of −1, by 0.82 eV in PBEsol. Its other charges were started only there, and on another site its levels may differ.", "Only the nearest neighbours are listed, so longer bonds may be left out."], "caution": "Some of these results are doubtful; see the notes after them.", "values": {"host_band_gap_eV": 1.33, "stable_charges": [0, -1], "further_charges_may_be_stable": true, "transition_levels": [{"charges": "0/-1", "above_valence_band_eV": 0.28, "below_conduction_band_eV": 1.04}], "formation_energy_with_fermi_level_at_valence_band_top_eV": {"0": 1.01, "-1": 1.3}, "formation_energy_with_fermi_level_in_mid_gap_eV": 0.63, "growth_for_these_energies": {"favours_the_defect": "most", "chemical_potentials_from_elements_at_0_K_eV": {"Li": -0.3, "Ca": -1.0}, "in_equilibrium_with": ["N₂ gas at 1000 K and 1 bar", "solid Li₃BN₂ from the Materials Project"]}, "unpaired_electrons": {"0": 1, "-1": 0}}, "structure": {"cell": {"a": 3.548, "c": 8.108}, "sites": [["Ca", "1a", 0, 0, 0], ["Ca", "2h", 0.5, 0.5, 0.2771], ["B", "1b", 0, 0, 0.5], ["N", "1c", 0.5, 0.5, 0], ["N", "2g", 0, 0, 0.334]], "relaxed_in": "r²SCAN", "starting_structure": "a measured one from the Crystallography Open Database"}, "ground_state": {"method": "r²SCAN", "program": "our DFT code", "energy_above_hull_meV_per_atom": 0, "magnetic_order": "none"}, "notes_on_the_results": {"notes": ["Aligned by the mean electrostatic potential, HSE06's valence-band top lies 0.38 eV below r²SCAN's, and its conduction-band bottom 0.08 eV above r²SCAN's, whose gap is 0.87 eV with the supercell's settings. Unless it is said below, a deep level stays put while those edges move, so its depth changes by that edge's shift.", "At the level (0/−1) the hole is localised on and around one N (one with 5 Ca and 1 Li neighbours), though it is at the point of spreading. Its energy is taken from the orbital that it empties, in the distorted cell with that orbital filled, since r²SCAN would spread it out, and moves with the valence-band top from r²SCAN to HSE06. In our tests holes that spread this far over their neighbours came out 0.2 to 0.3 eV too deep in a cell of the usual size. So this acceptor may really be shallow. It isn't known whether the defect can turn positive, since no starting structure put a second hole into the first one's distortion.", "At a charge of −1, it has 4 N at 2.03 to 2.72 Å, where Ca had 5 N at 2.25 to 2.55 Å (of which 1 N is now 2.76 Å away), and lies 0.3 Å off the site. At a charge of 0 the defect has the localised hole. 28% of its orbital is on one N, with 45% in all on five more N, up to 7.1 Å away. The first N's bond to Li, of 2.03 Å, lengthens by 0.02 Å, and its 5 bonds to Ca, of 2.23 to 2.47 Å, lengthen by between 0.03 and 0.06 Å.", "The following capture's numbers are only for information, and aren't settled, since the carrier is loosely trapped, and in GaN such a one's emission came out 0.8 eV too low. At a charge of 0 the defect can capture an electron from the conduction-band bottom, which frees 1.04 eV. The atoms then move, by 1.1 amu^½ Å in mass-weighted distance, and give 0.48 eV to phonons, so the emission peaks at 0.57 eV. Of that relaxation, 0.24 eV is the correction for the cell's size, mostly for the ions' polarisation beyond it. The motion and its forces are only those within the cell. By the forces that set off that motion, the phonons' mean energy is 46 meV, and so the Huang–Rhys factor is 10. That makes the band 0.35 eV wide at half its height in the cold, and 0.41 eV at 300 K. The two states' parabolas cross 0.17 eV up, which is the classical barrier to capture without light. Any error in HSE06's gap passes into these energies.", "With the Fermi level at the valence-band top, the formation energy is 3.46 eV at a charge of +1. By these runs that charge is never stable, and in a larger cell the defect may not keep it.", "N₂ is taken as no richer than at 1000 K and 1 bar, and all else is at 0 K. With the Fermi level less than 0.03 eV below the conduction-band bottom its energy is below zero, so it would form until it had pushed the Fermi level back.", "The remaining notes are on the crystal's structure and ground state.", "At its size, the gap in r²SCAN is typically 20 to 40% too narrow, by our tests, and can be under half the real one."]}, "run_times": {"this_property": ["Our DFT code, r²SCAN single point (7 atoms, 100 k-points): 6 s on 4 vCPUs (AMD EPYC).", "Our DFT code, HSE06 single point (7 atoms, 144 k-points): 15 s on 16 vCPUs (AMD EPYC).", "Our DFT code, r²SCAN single point with band energies (7 atoms, 216 k-points, bands at 4 k-points): 6 s on 4 vCPUs (AMD EPYC).", "Our DFT code, r²SCAN DFPT Γ-point phonons, permittivity and Born charges with their ground state (7 atoms, 216 k-points, further k-points of its own for the field's response): 26 s on 16 vCPUs (AMD EPYC).", "pydefect, finite-size charge corrections, 14 runs: 2 to 4 s each on 4 vCPUs (AMD EPYC), summing to 39 s.", "Its runs, timed or not, include those on the perfect crystal, and any on an element, but not those behind its hull of competing phases."]}}